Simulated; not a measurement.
{"formula": "YAsO4", "space_group": "I4_1/amd", "property": "an insulator's gap by self-consistent GW, with excitons in the screening", "method": {"name": "QSGW with the vertex, starting from the crystal as relaxed in r²SCAN", "program": "VASP 6.6.1; our DFT code", "as_run": ["QSGW with the vertex, by VASP on top of our DFT code's G₀W₀, on the structure that r²SCAN relaxed in our DFT code, without spin–orbit coupling or phonons. Starting from HSE06, the levels and orbitals are iterated in both G and the screening, first plainly and then with the attraction between electrons and holes in the screening."], "by_quantity": ["band gap, least direct gap: QSGW with the vertex"], "in_general": "Quasiparticle self-consistent GW, with a vertex that adds the attraction between electrons and holes to its screening, and so removes most of plain QSGW's excess. A like method missed measured gaps by 0.3 eV on average over 101 crystals (Großmann and colleagues, 2025). Spin–orbit coupling and phonons, which both narrow gaps, are left out. Our DFT code calculates the first step and VASP the further cycles. Our own scripts extrapolate the first step in plane waves and k-points, add the cycles' change, corrected for their coarse mesh, and interpolate onto denser bands.", "caveats": ["The vertex's step is from 8 k-points, with 38 filled bands and 32 empty ones. The numerical error is about ±0.38 eV, its largest part from the vertex's bands and cycles."]}, "notes": ["QSGW with the vertex, by VASP on top of our DFT code's G₀W₀, on the structure that r²SCAN relaxed in our DFT code, without spin–orbit coupling or phonons. Starting from HSE06, the levels and orbitals are iterated in both G and the screening, first plainly and then with the attraction between electrons and holes in the screening.", "The attraction between electrons and holes makes the electrons screen more strongly, and that is what narrows the gap."], "values": {"band_gap_by_QSGW_with_the_vertex_in_eV": 7.93, "least_direct_gap_by_QSGW_with_the_vertex_in_eV": 7.93}, "structure": {"origin_choice": 2, "cell": {"a": 7.067, "c": 6.297}, "sites": [["Y", "4a", 0, 0.75, 0.125], ["As", "4b", 0, 0.25, 0.375], ["O", "16h", 0, 0.0686, 0.2008]], "relaxed_in": "r²SCAN", "starting_structure": "a calculated one from the Materials Project"}, "notes_on_the_results": {"notes": ["Band gap by QSGW with the vertex: 7.93 eV, direct, at Γ. Other k-points, in another valley or along a flat band, lie so near an edge in energy that whether the gap is direct is too close to tell. Taken at face value, the valence band is about as high at a point near k = (0, 0, 0.25) as at Γ. Here k is in the reciprocal axes of the conventional cell.", "Between the two edge states HSE06 gives a gap of 6.11 eV, one step of GW from it gives 7.67, QSGW gives 8.56 and QSGW with the vertex gives 7.93."], "on_the_method": {"uncertainty_of_the_calculation": {"band gap": "0.38 eV"}}}, "run_times": {"this_calculation": ["Our DFT code, G₀W₀@HSE06 quasiparticle energies with their ground state (12 atoms, 32 k-points, 407 bands, 100 eV screening cutoff): 1.9 min on 4 vCPUs (AMD EPYC).", "Our DFT code, G₀W₀@HSE06 quasiparticle energies with their ground state (12 atoms, 4×4×4 k-mesh, 407 bands, 100 eV screening cutoff): 30 s on 16 vCPUs (AMD EPYC).", "Our DFT code, G₀W₀@r²SCAN quasiparticle energies with their ground state, 4 runs (12 atoms, 4 k-points): from 10 s (407 bands, 100 eV screening cutoff) to 61 s (1,547 bands, 260 eV screening cutoff) on 4 vCPUs (AMD EPYC), summing to 1.9 min.", "Our DFT code, r²SCAN single point with band energies (12 atoms, 4×4×4 k-mesh, bands at 10 k-points): 6 s on 4 vCPUs (AMD EPYC)."]}}